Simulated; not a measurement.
{"formula": "AgCuZnSnTe4", "space_group": "I-4", "property": "point defect", "of": {"defect": "Al on Sn's site"}, "method": {"name": "r²SCAN+rVV10 supercell at one k-point, searched from several starting structures in PBEsol, corrected for its size, and set against HSE06's band edges", "program": "VASP 6.6.1, with our DFT code for the band edges and the permittivity, and pydefect 0.10.1 for the correction", "known_error": "Twenty-four acceptors' levels were 0.26 eV from measured ones on average, and mostly too deep; formation energies were 0.5 eV off for Schottky and Frenkel pairs, nearly all in halides, and a like calculation of neutral oxygen vacancies was 0.8 eV off; those tests had no host whose gap r²SCAN closes."}, "notes": ["Charges from +1 to −1 were calculated, in a supercell of 48 atoms whose images lie 11.6 Å apart. There, at one mean-value k-point, away from Γ, VASP relaxed eight defect structures with PBEsol, and then, with r²SCAN+rVV10, the best at each charge that the defect held. A relaxation stops, often at its first step in the second functional, once it is predicted to gain under 4 meV more in the first or 8 meV in the second, and that gain is counted. One that runs out of steps may have up to 50 meV left. The size correction (after Kumagai and Oba) uses a static permittivity of 10.8 to 11.4 by axis, from our DFT code's perturbation theory with r²SCAN. That functional gives this crystal next to no gap, so the permittivity is a rough one, from a coarse k-mesh that avoids the points of high symmetry, and with the response to a field in HSE06.", "The remaining notes are on the crystal's structure and ground state.", "r²SCAN+rVV10 puts Cu's and Ag's filled d levels too high, so such a compound's gap is typically 0.6 to 1.1 eV too narrow, and can close."], "caution": "Some of these results are doubtful; see the notes after them.", "structure": {"cell": {"a": 6.198, "c": 12.423}, "sites": [["Ag", "2a", 0, 0, 0], ["Cu", "2b", 0, 0, 0.5], ["Zn", "2c", 0, 0.5, 0.25], ["Sn", "2d", 0, 0.5, 0.75], ["Te", "8g", 0.2263, 0.2468, 0.3807]], "relaxed_in": "r²SCAN+rVV10", "starting_structure": "a calculated one from the Open Quantum Materials Database"}, "values": {"host_band_gap_eV": 0.44, "stable_charges": [0, -1], "transition_levels": [{"charges": "0/-1", "above_valence_band_eV": 0.06, "below_conduction_band_eV": 0.38, "kind": "shallow acceptor"}], "formation_energy_with_fermi_level_at_valence_band_top_eV": {"0": 0.29, "-1": 0.35}, "formation_energy_with_fermi_level_in_mid_gap_eV": 0.13, "growth_for_these_energies": {"favours_the_defect": "most", "chemical_potentials_from_elements_at_0_K_eV": {"Al": -1.47, "Sn": -0.71}, "in_equilibrium_with": ["the phases into which the crystal would decompose, in its place", "solid AgSnTe₂ (structure by analogy)", "solid AgAlTe₂ from the Materials Project"]}}, "ground_state": {"method": "r²SCAN+rVV10", "program": "our DFT code", "energy_above_hull_meV_per_atom": 26, "magnetic_order": "none"}, "notes_on_the_results": {"notes": ["Aligned by the mean electrostatic potential, HSE06's valence-band top lies 0.34 eV below r²SCAN+rVV10's, and its conduction-band bottom 0.12 eV above r²SCAN+rVV10's, whose bands overlap by 0.03 eV with the supercell's settings. Since its bands meet or nearly do, r²SCAN+rVV10's edges needn't be the same states as HSE06's, so whatever rests on them is rough. Spin–orbit coupling is left out, and may narrow that gap by up to a few tenths of an eV. Unless it is said below, a deep level stays put while those edges move, so its depth changes by that edge's shift.", "The level (0/−1) is shallow: no deeper state of its hole was found by a search that began in PBEsol, and a hydrogen-like model with a calculated band mass of 0.54 free-electron masses binds it by roughly 0.059 eV.", "At a charge of −1, it has 4 Te at 2.64 Å, where Sn had 4 Te at 2.80 Å.", "These energies put the crystal 26 meV per atom above its competing phases of other formulas, which is within the functional's error, so it is taken as level with them, which narrows the chemical potentials' range or fixes them.", "With the Fermi level less than 0.09 eV below the conduction-band bottom its energy is below zero, so it would form until it had pushed the Fermi level back.", "With so narrow a gap in r²SCAN the bands are far from parabolic, so the band mass is rough, and so is a shallow level's depth. Only the nearest neighbours are listed, so longer bonds may be left out."]}, "run_times": {"this_property": ["Our DFT code, r²SCAN single point, 2 runs (8 atoms): 9 s (36 k-points) and 49 s (432 k-points) on 4 vCPUs (Intel Xeon).", "Our DFT code, r²SCAN single point with band energies, 3 runs (8 atoms): from 30 s (75 k-points, bands at 4 k-points) to 54 s (200 k-points, bands at 143 k-points) on 4 vCPUs, summing to 1.9 min.", "Our DFT code, r²SCAN single point with band energies (8 atoms, 200 k-points, bands at 476 k-points): 4 s on one H100 GPU.", "Our DFT code, HSE06 single point with band energies, 2 runs (8 atoms, 75 k-points): 65 s (bands at 3 k-points) and 1.9 min (bands at 2 k-points) on 16 vCPUs (AMD EPYC).", "Our DFT code, HSE06 single point (8 atoms, 75 k-points): 60 s on 16 vCPUs (Intel Xeon 6975P-C).", "Our DFT code, r²SCAN DFPT permittivity and Born charges with their ground state, stopped by an error (8 atoms, 32 k-points): 11 s on 16 vCPUs (AMD EPYC).", "Our DFT code, HSE06 DFPT permittivity and Born charges with their ground state (8 atoms, 32 k-points): 26 min on 16 vCPUs (Intel Xeon 6975P-C).", "Our DFT code, r²SCAN DFPT Γ-point phonons with their ground state (8 atoms, 32 k-points): 63 min on 4 vCPUs (Intel Xeon 6975P-C).", "pydefect, finite-size charge corrections, 7 runs: 2 to 3 s each on 4 vCPUs (AMD EPYC), summing to 19 s.", "Its runs, timed or not, include those on the perfect crystal, and any on an element, but not those behind its hull of competing phases."]}}